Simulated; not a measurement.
{"formula": "Ba5Au2Ga", "space_group": "I4/mcm", "property": "Mössbauer parameters", "of": {"nucleus": "197Au"}, "method": {"name": "r²SCAN", "program": "dft", "known_error": "Those of linear gold(I) were 11 to 38% too small, and those of square-planar gold(III) up to 1.9 mm/s off, most of all where the measured one is near zero. These runs use the DFT code's usual PAW data, as the ground state did."}, "notes": ["The hyperfine field rests on the calculated magnetic order, leaves out its orbital and dipolar parts, which can be as large, and isn't given as a value. It has hardly been tested at this nucleus, and may be several times off.", "Spin–orbit coupling is left out, which can move the gradients at and beside Au. In our tests it moved some heavy elements' by next to nothing, and Bi's in Bi₂Se₃ by over half.", "The gradients are those of the magnetic state, whose order, uneven filling of the orbitals or slight distortion can give a site a gradient or an asymmetry that the structure's symmetry forbids.", "Where the asymmetry is near 1, the signs and Vzz's axis say little.", "The line was fitted to shifts from −1.47 to +2.45 mm/s, so one outside that range may be further off."], "caution": "The crystal's structure or ground state is in some doubt; see the notes after the results.", "values": {"sites": {"Au": {"isomer_shift_mm_per_s": null, "quadrupole_splitting_mm_per_s": 1.93, "Vzz_1e21_V_per_m2": 16.1, "asymmetry": 0.91, "Vzz_axis": "along c", "contact_hyperfine_field_T": null}}}, "structure": {"cell": {"a": 8.852, "c": 15.834}, "sites": [["Ba", "4c", 0, 0, 0], ["Ba", "16l", 0.1718, 0.6718, 0.1423], ["Au", "8h", 0.3802, 0.8802, 0], ["Ga", "4a", 0, 0, 0.25]], "relaxed_in": "r²SCAN", "starting_structure": "a calculated one from the Alexandria database"}, "ground_state": {"method": "r²SCAN", "program": "dft", "energy_above_hull_meV_per_atom": 29, "magnetic_order": "ferromagnetic", "kind_of_order_is_decided_in_this_method": false}, "notes_on_the_results": {"notes": ["The parameters are for atoms at rest. Velocities are for the γ ray of 77.3 keV. The splitting has the sign of eQVzz, for the ground level's tabulated quadrupole moment Q of +547 mb (Stone, IAEA, INDC(NDS)-0833, 2021).", "At Au the isomer shift comes out as +6.92 mm/s.", "At Au the calculation gives a contact hyperfine field of +12.7 T, counted as positive along the crystal's net spin moment.", "By Löwdin's projections in the DFT code, Au's d orbitals hold 9.70 electrons, and dxy + dx²−y² − (dxz + dyz)/2 − dz² is −0.01, with z along the axis of Vzz. These counts move charge from anions to cations, so they compare only between sites with like neighbours, and to about 0.03 electron. A positive imbalance makes Vzz more positive, but uneven p orbitals, which aren't counted, often outweigh it.", "The isomer shift is against a source in Pt, from the density at the nucleus by a straight line that is fitted to the measured shifts of 12 sites. It misses those by nearly a fifth of their range, so the shift isn't given as a value.", "The remaining notes are on the crystal's structure and ground state.", "The magnetic order is undecided, since no order with opposed spins was tried. DFT often gives a metal weak moments that the real one lacks, so this one's may not be real."]}, "run_times": {"this_property": ["r²SCAN single point with electric field gradients (16 atoms, 300 k-points, spin-polarised): 2.4 min on 16 vCPUs (Intel Xeon).", "r²SCAN single point with electric field gradients on a coarser k-mesh as a check (16 atoms, 144 k-points, spin-polarised): 5.8 min on 4 vCPUs (Intel Xeon).", "r²SCAN single point (16 atoms, 144 k-points, spin-polarised): 62 s on 16 vCPUs (AMD EPYC).", "Together these used 79 vCPU-minutes."]}}